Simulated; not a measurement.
{"formula": "PuBr2Cl2", "space_group": "Cmmm", "property": "relaxed structure and formation energy", "method": {"name": "r²SCAN+rVV10", "program": "dft", "known_error": "On compounds of Pa to Cm in our tests, with or without rVV10, it missed over 50 measured formation enthalpies by 0.07 to 0.08 eV per atom and 147 volumes by 2.2% on average."}, "notes": ["The values with spin–orbit coupling rest on a further run, with no atom moved and the spins started along c. All the others leave it out. With Pa to Cm we haven't tested the coupling's effect on the formation energy against measurement, and it can differ much between functionals and between programs.", "The hull is built from a list of measured and predicted phases of these elements, in the same method. Most of those were relaxed by a learned potential and then loosely by DFT, which in a few left the potential's cell as it was.", "In our tests the cohesive energies of Th to Cm missed by up to 1 eV per atom.", "The density takes Pu's mass number as 244.", "The formation energy is relative to distorted δ-Pu (not its usual form, antiferromagnetic in r²SCAN+rVV10, unlike the real metal), solid Br₂ and Cl₂ molecules.", "Our list of phases has no other structure of this formula, so none was compared.", "A partly filled 5f shell has several states in r²SCAN, and a calculation can end in one that is up to 0.1 eV per atom above the lowest, with another gap and another ranking of the magnetic orders.", "The moments on plutonium are the spins alone, without the orbital moment, which opposes the spin and is usually as large or larger. The real moments on plutonium, and their order, may be quite different, or they may vanish.", "Plutonium has no stable isotope, so this crystal is radioactive.", "With spin–orbit coupling a gap in r²SCAN+rVV10 is usually too narrow, so it needn't be nearer the real one than the gap without.", "r²SCAN+rVV10 can choose the wrong magnetic order, or give one to a crystal that really has none."], "caution": "Some of these results are doubtful; see the notes after them.", "structure": {"cell": {"a": 8.383, "b": 8.68, "c": 4.31}, "sites": [["Pu", "2a", 0, 0, 0], ["Br", "4h", 0.2192, 0, 0.5], ["Cl", "4i", 0, 0.2877, 0]], "relaxed_in": "r²SCAN+rVV10", "before_relaxation": {"source": "a calculated one from the Open Quantum Materials Database", "space_group": "Immm", "cell": {"a": 8.443, "b": 8.768, "c": 9.547}, "sites": [["Pu", "4e", 0.249, 0, 0], ["Br", "4i", 0, 0, 0.2], ["Br", "4j", 0.5, 0, 0.1983], ["Cl", "8n", 0.2448, 0.2837, 0]]}}, "values": {"formation_energy_eV_per_atom": -1.804, "energy_above_hull_meV_per_atom": 64, "cohesive_energy_eV_per_atom": 3.66, "band_gap_eV": 0.96, "gap_is_direct": false, "least_direct_gap_eV": 1.15, "density_g_per_cm3": 5.03, "volume_Å3_per_atom": 31.36, "magnetic_order": "ferromagnetic", "kind_of_order_is_decided_in_this_method": false, "net_moment_μB_per_formula_unit": 4.0, "formation_energy_with_spin_orbit_eV_per_atom": -1.827, "band_gap_with_spin_orbit_eV": 0.85, "dimensions_of_bonding": 1, "is_polar": false, "nearest_neighbours_Å": {"Pu–Cl": 2.5, "Pu–Br": 2.83}, "neighbours": {"Pu": "2 Cl at 2.50 Å (180° apart) and 4 Br at 2.83 Å [PuCl₂Br₄ octahedron, angles 81 to 99°]", "Br": "2 Pu at 2.83 Å (99° apart)", "Cl": "1 Pu at 2.50 Å"}, "lowest_mixture_of_other_formulas": [{"formula": "PuCl3", "space_group": "P6_3/m", "share_of_atoms": 0.533, "formation_energy_eV_per_atom": -2.514, "structure_is_from": "the Materials Project"}, {"formula": "PuBr4", "space_group": "C2/c", "share_of_atoms": 0.333, "formation_energy_eV_per_atom": -1.583, "structure_is_by_analogy": true}, {"formula": "Br2", "share_of_atoms": 0.133}], "energy_above_that_mixture_meV_per_atom": 64}, "notes_on_the_results": {"notes": ["DFT reaches this structure both by itself and after a learned potential has taken the relaxation's first steps. No distortion of lower symmetry was looked for, except any that an order of spins or orbitals brings, so the crystal may be unstable against one.", "The crystal's relaxation began in space group Immm with 10 atoms in the primitive cell, and ended within 0.03 Å of the higher symmetry of space group Cmmm.", "Through its 4 Br and 2 Cl, Pu shares edges with 2 Pu.", "The strongest bonds, judged by their lengths, form chains, and the shortest contact between those is Br–Cl at 3.69 Å.", "The magnetic order is undecided, since the lowest states are too close to rank with confidence.", "The gap depends on the order: in r²SCAN+rVV10 and on the same k-points, another state, with opposed spins and no net moment, has a gap that is 0.09 eV wider.", "The band gap is indirect, from Γ to the zone-boundary point k = (0.5, 0.5, 0.5). Both edges of the gap belong to the majority spin. The least direct gap within one spin lies at the zone-boundary point k = (0, 0, 0.5). r²SCAN puts the filled 5f levels of plutonium too high and the empty ones too low, so the real gap may be much wider than r²SCAN's, as it was by 1.5 to 2 eV in our tests of three dioxides. Here k is in the reciprocal axes of the conventional cell."]}, "run_times": {"relaxation_and_ground_state": ["The learned potential PET-OMat, first guess at the structure, which DFT may not use (10 atoms): 12 s on 4 vCPUs (AMD EPYC).", "r²SCAN+rVV10 single point, 10 runs (spin-polarised): from 33 s (10 atoms, 3×3×3 k-mesh, light settings) to 91 s (20 atoms, 16 k-points, light settings) on 4 vCPUs (Intel Xeon), summing to 9.4 min.", "r²SCAN+rVV10 single point, 7 runs (spin-polarised, light settings): from 12 s (20 atoms, 16 k-points) to 71 s (40 atoms, 8 k-points) on 16 vCPUs, summing to 3.6 min.", "r²SCAN+rVV10 relaxation, 9 runs (spin-polarised): from 16 s (10 atoms, 3×3×3 k-mesh, 2 steps) to 6.2 min (40 atoms, 8 k-points, 10 steps) on 16 vCPUs, summing to 18 min.", "r²SCAN+rVV10 relaxation (10 atoms, 16 k-points, spin-polarised, 7 steps): 3.0 min on 4 vCPUs (Intel Xeon).", "r²SCAN+rVV10 single point with band energies (5 atoms, 216 k-points, bands at 144 k-points, spin-polarised): 16 s on 16 vCPUs (AMD EPYC).", "r²SCAN+rVV10 single point with band energies, 2 runs (5 atoms, spin-polarised): 26 s (64 k-points, bands at 15 k-points) and 50 s (216 k-points, bands at 22 k-points) on 4 vCPUs (Intel Xeon).", "r²SCAN+rVV10+SOC single point with band energies (5 atoms, 64 k-points, bands at 15 k-points): 3.0 min on 4 vCPUs (Intel Xeon).", "r²SCAN+rVV10+SOC single point with band energies (5 atoms, 64 k-points, with a search for the band edges over many further k-points): 47 s on 16 vCPUs (AMD EPYC).", "Together these used 7.1 vCPU-hours."]}}